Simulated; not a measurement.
{"title": "On α-AlF₃(01-12) with one added AlF₃ unit, HBr hands one Br to one Al atom, and leaves with one of the surface's halogen atoms", "sort": "barrier of a ligand exchange", "process": "A model of a step in thermal atomic layer etching. Materials and reagents are varied systematically, so this pair needn't be a known or workable etch.", "equation": "F* + HBr → Br* + HF", "notation": "A star marks what is bound to the surface. Each gas is the one written molecule, though some would condense or form dimers, as those of Al and Ga do strongly.", "surface": "α-AlF₃(01-12) with one added AlF₃ unit. The reacting atom is the added Al. It starts with 5 F as neighbours, of which 1 F is terminal. Only paths that hand the ligand to that atom were searched.", "series": [{"series": "On fluorides and fluorinated surfaces, HBr hands one Br to a metal atom, and leaves with one of the surface's halogen atoms", "what_changes": "the surface", "here": "α-AlF₃(01-12) with one added AlF₃ unit"}, {"series": "On surfaces of AlF₃, HBr hands one Br to a metal atom, and leaves with one of the surface's halogen atoms", "what_changes": "the face or the site", "here": "α-AlF₃(01-12) with one added AlF₃ unit"}, {"series": "On α-AlF₃(01-12) with one added AlF₃ unit, a reagent hands one Br to one Al atom, and leaves with one of the surface's halogen atoms", "what_changes": "the reagent", "here": "HBr"}, {"series": "On α-AlF₃(01-12) with one added AlF₃ unit, HL hands one L to one Al atom, and leaves with one of the surface's halogen atoms", "what_changes": "the ligand L", "here": "Br"}], "method": {"slab": "The slab was cut from the crystal, at r²SCAN+rVV10's lattice, as a stoichiometric and nonpolar one whose ending the learned potential PET-MAD chose. Both its sides were relaxed in r²SCAN+rVV10 before its lowest atoms were held. One formula unit was then put on top, in the lowest place that the potential found, as a model of a rough surface. For this record DFT relaxed all but the 56 held atoms of the slab's 196 (Al₄₉F₁₄₇), in a periodic cell of 13.87 by 13.87 Å at 88° (1.92 nm²) that is 25 Å high.", "dft": "Plane-wave PAW DFT, with a cutoff of 570 eV (around which the plane waves fade out), the Γ point alone, Gaussian smearing of 0.02 eV and a dipole correction. Each gas is one molecule in a box, at the same cutoff. Structures were converged on r²SCAN+rVV10's own forces, to 0.03 eV/Å unless a doubt says otherwise, by our optimiser, in which a learned potential only chooses the next point. Each energy is then a single point with a search for lower electronic states, magnetic ones included. The values in HSE06-D3(BJ), rev-vdW-DF2, RPBE and ωB97M-V are such single points on r²SCAN+rVV10's structures, and not those methods' own minima or saddles. RPBE has no dispersion term, so can put a state that dispersion binds, as it does a large adsorbed molecule, far too high.", "search": "Paths were searched with the potential PET-MAD (PET-MAD-S 1.6, learned from r²SCAN without spin), with D3(BJ) added. From 15 choices of reacting atoms it relaxed 209 poses with the bonds half made, tried to climb from 32 of them to saddles, and drove the bonds from 20 other starts, and found 37 paths, repeats included. The choices were of these sorts: H goes to a terminal F of the same Al atom; H goes to a bridging F of the same Al atom; H goes to a bridging F that isn't bonded to that Al atom. 3 of the lowest paths were then tried in DFT. The record gives one that runs downhill from the gas if there is one, and otherwise the lowest, preferring those without side reactions. Each saddle has a negative curvature in DFT, and was followed down on both sides. A lower path, or another reaction altogether, may exist. Any barrier between the gas and the path's start wasn't searched for in DFT. Where a path's products lie above its saddle, it was ranked mostly by their energy in the potential. The potential also searched for deeper bound states, from about 30 starts in which the ligand had already passed. In r²SCAN+rVV10, none had a rise to the products over 0.1 eV above the path's largest.", "zero_point_terms": "They are harmonic, from the vibrations of 8 atoms at and around the reacting bonds, with all the others held.", "warnings": "The optimiser's points go through the program's interface for dynamics, which can warn of a trajectory's energy whenever the search jumps to an unrelated structure. A real change of electronic state at a given structure shows against its single point, and is then listed as a doubt."}, "known_errors": ["This sort missed our check against the temperatures at which chlorosilanes begin to exchange Cl for F on fluoride powders, which tests only an order. Over 14 cases, the path's highest point over the free reagent in r²SCAN+rVV10 put 16 of 22 like pairs (73%) in the measured order, where the mark was 75% and chance gives 50%. No other reagent or sort of surface was tested. Si(CH₃)₄, which doesn't react, lay above SiCl₄ on 5 of the 5 fluorides that have both values, where the mark was 5 of 6. No single step's measured barrier was found.", "A search with twice the effort and another seed led DFT to a highest saddle or a product over 0.1 eV lower in 8 of 28 repeated cases (by up to 1.19 eV), and to another sort of outcome in 3. On bare oxides alone, it found a lower one in 4 of 7. A finer k-mesh changed 14 cases' energies by 0.003 eV on average (0.4% of their mean size), and by at most 0.01.", "Molecules and crystals passed our check of the changes between like cases, against measured or tabulated enthalpies, which include the vibrations that these energies lack. r²SCAN+rVV10's mean errors, with their shares of the enthalpies' mean size, were 0.17 eV (5%) for 19 sublimations of halides, 0.10 eV (9%) for 13 gaseous dimers and adducts, 0.31 eV (33%) for 9 gas reactions that each exchange two to four F for Cl (half of it from InF₃ alone) and 0.33 eV (35%) for 4 reactions that form gaseous acetylacetonates. In the first two groups its values mostly lie above the enthalpies. On r²SCAN+rVV10's structures the four shares were 4, 8, 50 and 52% in HSE06-D3(BJ); 11, 10, 39 and 46% in rev-vdW-DF2; 43, 42, 41 and 53% in RPBE; 4, 5, 35 and 24% in ωB97M-V.", "Energies are electronic ones, extrapolated to no smearing, with no zero-point, thermal or entropy terms and no spin–orbit coupling. They hold for this slab and coverage, and the slab's size wasn't varied for this case."], "doubts": ["Some of these results are doubtful; see the notes after them."], "reacting_bonds": {"site_and_mechanism": "H goes to a terminal F of the same Al atom", "bonds_to_form": ["Br198–Al193", "H197–F195"], "bonds_to_break": ["H197–Br198"], "bonds_free_to_break_or_stay": ["F195–Al193"]}, "outcome": "One saddle was found on the path.", "values": [{"quantity": "barrier", "definition": "The energy of the saddle less that of the adsorbed complex. The path itself starts 0.30 eV above the latter, and no barrier between those two was calculated.", "eV": {"r²SCAN+rVV10": 1.58, "HSE06-D3(BJ)": 1.54, "rev-vdW-DF2": 1.45, "RPBE": 1.13, "ωB97M-V": 1.56}, "agreement": "The slab's 4 methods with dispersion span 0.13 eV, or 8% of r²SCAN+rVV10's value.", "zero_point_term_to_add_eV": {"r²SCAN+rVV10": -0.04}}, {"quantity": "saddle's energy from the gas", "definition": "The energy of the saddle less that of the reactants apart. It's negative where the saddle lies below the gas's level.", "eV": {"r²SCAN+rVV10": 0.57, "HSE06-D3(BJ)": 0.61, "rev-vdW-DF2": 0.62, "RPBE": 0.88, "ωB97M-V": 0.72}, "agreement": "The slab's 4 methods with dispersion agree on the sign, and span 0.15 eV, or 26% of r²SCAN+rVV10's value. RPBE, without dispersion, has the same sign as r²SCAN+rVV10.", "zero_point_term_to_add_eV": {"r²SCAN+rVV10": 0.0}}, {"quantity": "reverse barrier", "definition": "The energy of the saddle less that of the path's end.", "eV": {"r²SCAN+rVV10": 0.48, "HSE06-D3(BJ)": 0.59, "rev-vdW-DF2": 0.46, "RPBE": 0.56, "ωB97M-V": 0.63}, "agreement": "The slab's 4 methods with dispersion span 0.17 eV, or 35% of r²SCAN+rVV10's value.", "zero_point_term_to_add_eV": {"r²SCAN+rVV10": -0.08}}, {"quantity": "adsorption energy", "definition": "The energy of the adsorbed complex less that of the reactants apart. It's negative where the gas binds, before it reacts. Only places near the reacting sites were searched.", "eV": {"r²SCAN+rVV10": -1.01, "HSE06-D3(BJ)": -0.93, "rev-vdW-DF2": -0.83, "RPBE": -0.25, "ωB97M-V": -0.84}, "agreement": "The slab's 4 methods with dispersion agree on the sign, and span 0.18 eV, or 18% of r²SCAN+rVV10's value. RPBE, without dispersion, has the same sign as r²SCAN+rVV10.", "zero_point_term_to_add_eV": {"r²SCAN+rVV10": 0.04}}, {"quantity": "reaction energy", "definition": "The energy of the products apart less that of the reactants apart. It's negative where the step releases energy. The surface after was relaxed from this path's end, and may not be in its lowest form.", "eV": {"r²SCAN+rVV10": 0.36, "HSE06-D3(BJ)": 0.23, "rev-vdW-DF2": 0.36, "RPBE": 0.34, "ωB97M-V": 0.32}, "agreement": "The slab's 4 methods with dispersion agree on the sign, and span 0.13 eV, or 36% of r²SCAN+rVV10's value. RPBE, without dispersion, has the same sign as r²SCAN+rVV10.", "zero_point_term_to_add_eV": {"r²SCAN+rVV10": 0.04}}, {"quantity": "reaction energy before anything leaves", "definition": "The energy of the path's end less that of the reactants apart.", "eV": {"r²SCAN+rVV10": 0.09, "HSE06-D3(BJ)": 0.02, "rev-vdW-DF2": 0.16, "RPBE": 0.31, "ωB97M-V": 0.09}, "agreement": "The slab's 4 methods with dispersion agree on the sign, and span 0.14 eV. RPBE, without dispersion, has the same sign as r²SCAN+rVV10.", "zero_point_term_to_add_eV": {"r²SCAN+rVV10": 0.09}}, {"quantity": "desorption energy of what leaves", "definition": "The energy of the products apart less that of the path's end. It includes the surface's relaxation afterwards, and no barrier to it was searched for.", "eV": {"r²SCAN+rVV10": 0.26, "HSE06-D3(BJ)": 0.21, "rev-vdW-DF2": 0.2, "RPBE": 0.02, "ωB97M-V": 0.22}, "agreement": "The slab's 4 methods with dispersion agree on the sign, and span 0.06 eV, or 23% of r²SCAN+rVV10's value.", "zero_point_term_to_add_eV": {"r²SCAN+rVV10": -0.05}}], "rate_constants": {"about": "log₁₀ of rates in s⁻¹ over one saddle at one site, by harmonic transition-state theory. Each takes its method's energies, and r²SCAN+rVV10's quantum vibrations of the atoms that the zero-point terms cover, with those under 50 cm⁻¹ raised to that. The spread is that of the methods with dispersion. It isn't the whole error, since tunnelling, other paths, anharmonic motion and the other atoms' entropy are left out. None is given where a barrier is too low for the theory, or from a molecule that the method binds by under 3kT. They haven't been checked against measurements, and aren't rates of growth or etching.", "tables": [{"of": "From the gas over the saddle. It's for a free site and an ideal gas at 1 Torr, and holds while adsorbed molecules mostly desorb again. None is given where they would mostly fill the site.", "rates": [{"celsius": 150, "log10_per_second": {"r²SCAN+rVV10": null, "HSE06-D3(BJ)": -5.0, "rev-vdW-DF2": -5.0, "RPBE": -8.1, "ωB97M-V": -6.3}}, {"celsius": 250, "log10_per_second": {"r²SCAN+rVV10": -3.2, "HSE06-D3(BJ)": -3.5, "rev-vdW-DF2": -3.6, "RPBE": -6.1, "ωB97M-V": -4.6}, "spread_in_decades": 1.4}, {"celsius": 350, "log10_per_second": {"r²SCAN+rVV10": -2.2, "HSE06-D3(BJ)": -2.6, "rev-vdW-DF2": -2.6, "RPBE": -4.7, "ωB97M-V": -3.4}, "spread_in_decades": 1.2}]}, {"of": "From the adsorbed complex over the saddle. The molecule can desorb instead, so this doesn't rank gases by how readily they react.", "rates": [{"celsius": 150, "log10_per_second": {"r²SCAN+rVV10": -5.2, "HSE06-D3(BJ)": -4.7, "rev-vdW-DF2": -3.6, "RPBE": 0.2, "ωB97M-V": -4.9}, "spread_in_decades": 1.6}, {"celsius": 250, "log10_per_second": {"r²SCAN+rVV10": -1.7, "HSE06-D3(BJ)": -1.2, "rev-vdW-DF2": -0.3, "RPBE": 2.7, "ωB97M-V": -1.4}, "spread_in_decades": 1.4}, {"celsius": 350, "log10_per_second": {"r²SCAN+rVV10": 0.8, "HSE06-D3(BJ)": 1.1, "rev-vdW-DF2": 1.9, "RPBE": 4.5, "ωB97M-V": 1.0}, "spread_in_decades": 1.1}]}, {"of": "Backwards from the path's end over the saddle. The molecule can desorb instead, so this doesn't rank gases by how readily they react.", "rates": [{"celsius": 150, "log10_per_second": {"r²SCAN+rVV10": 6.5, "HSE06-D3(BJ)": 5.3, "rev-vdW-DF2": 6.8, "RPBE": null, "ωB97M-V": 4.8}, "spread_in_decades": 2.0}, {"celsius": 250, "log10_per_second": {"r²SCAN+rVV10": 7.4, "HSE06-D3(BJ)": 6.3, "rev-vdW-DF2": 7.6, "RPBE": null, "ωB97M-V": 6.0}, "spread_in_decades": 1.6}, {"celsius": 350, "log10_per_second": {"r²SCAN+rVV10": 7.9, "HSE06-D3(BJ)": 7.0, "rev-vdW-DF2": null, "RPBE": null, "ωB97M-V": 6.7}}]}]}, "states": {"about": "All of these are r²SCAN+rVV10's, unless a key names another method. An atom's number is its place in the cell, and a bonded neighbour is any atom within about 1.3 times the sum of the covalent radii, which at a saddle can be a mere contact. Energies count from the surface before the step, with any arriving gas far away. An imaginary wavenumber is from DFT's curvature along a direction that the optimiser's model gave, so its size is a lower limit. Stiff vibrations are the harmonic ones above 1300 cm⁻¹, of the atoms around the reacting bonds alone. A slab's gap and edges are those of the whole thin slab at its k-points, surface states and underside included, so they aren't the material's own. Where a molecule has no bound empty level, its LUMO is a state of its box. The dipole is the whole cell's, and is positive where its positive end is on top.", "in_order": [{"state": "the surface before the step", "is": "a minimum", "lengths_Å": {"F195–Al193": 1.63}, "bonded_neighbours_Å": {"Al193": "F195 1.63, F181 1.83, F196 1.84, F194 1.84, F183 1.85", "F195": "Al193 1.63"}, "bader_charges_e": {"Al193": 2.64, "F195": -0.86}, "gap_eV": {"r²SCAN+rVV10": 6.67, "HSE06-D3(BJ)": 8.11}, "band_edges_from_the_vacuum_eV": {"r²SCAN+rVV10": {"highest_filled": -9.94, "lowest_empty": -3.27}, "HSE06-D3(BJ)": {"highest_filled": -11.13, "lowest_empty": -3.02}}, "dipole_e_Å": 0.18}, {"state": "the arriving gas", "is": "a molecule of HBr", "lengths_Å": {"H197–Br198": 1.42}, "stiff_vibrations_per_cm": [2637], "bonded_neighbours_Å": {"H197": "Br198 1.42", "Br198": "H197 1.42"}, "bader_charges_e": {"H197": 0.13, "Br198": -0.13}, "homo_lumo_gap_eV": {"r²SCAN+rVV10": 6.8, "HSE06-D3(BJ)": 7.32}}, {"state": "the adsorbed complex", "is": "a minimum off the path, the lowest that was found with the gas whole, which may lie at another site", "energy_eV": -1.01, "lengths_Å": {"H197–Br198": 1.64, "Br198–Al44": 2.52, "H197–F182": 1.2}, "bonded_neighbours_Å": {"Al44": "F172 1.76, F97 1.78, F173 1.82, F171 1.82, F175 1.82, Br198 2.52", "F182": "H197 1.20, Al46 1.77", "H197": "F182 1.20, Br198 1.64", "Br198": "H197 1.64, Al44 2.52"}, "bader_charges_e": {"Al44": 2.63, "F182": -0.79, "H197": 0.52, "Br198": -0.54, "sum over the atoms from the gas": -0.02}, "gap_eV": {"r²SCAN+rVV10": 5.74, "HSE06-D3(BJ)": 6.6}, "dipole_e_Å": 0.41, "other_bonds_since_the_reactants": "Al44–Br198 and F182–H197 formed"}, {"state": "the path's start", "is": "a minimum", "energy_eV": -0.71, "lengths_Å": {"Br198–Al193": 5.4, "H197–F195": 6.05, "H197–Br198": 1.43, "F195–Al193": 1.63}, "other_bonds_since_the_reactants": "Al44–Br198 formed"}, {"state": "the saddle", "is": "a saddle", "energy_eV": 0.57, "lengths_Å": {"Br198–Al193": 2.61, "H197–F195": 1.16, "H197–Br198": 1.68, "F195–Al193": 1.81}, "angles_deg": {"H197–Br198–Al193": 56, "F195–Al193–Br198": 72, "Br198–H197–F195": 141, "Al193–F195–H197": 91}, "imaginary_wavenumber_per_cm": 246, "stiff_vibrations_per_cm": [1374], "bonded_neighbours_Å": {"Al193": "F195 1.81, F181 1.85, F183 1.86, F196 1.87, F194 1.90, Br198 2.61", "F195": "H197 1.16, Al193 1.81", "H197": "F195 1.16, Br198 1.68", "Br198": "H197 1.68, Al193 2.61"}, "bader_charges_e": {"Al193": 2.63, "F195": -0.79, "H197": 0.54, "Br198": -0.57}, "gap_eV": {"r²SCAN+rVV10": 5.21, "HSE06-D3(BJ)": 6.06}, "dipole_e_Å": 0.56}, {"state": "the path's end", "is": "a minimum", "energy_eV": 0.09, "lengths_Å": {"Br198–Al193": 2.24, "H197–F195": 0.93, "H197–Br198": 2.61, "F195–Al193": 3.52}, "stiff_vibrations_per_cm": [3915], "bonded_neighbours_Å": {"Al193": "F181 1.82, F194 1.84, F196 1.85, F183 1.86, Br198 2.24", "F195": "H197 0.93", "H197": "F195 0.93", "Br198": "Al193 2.24"}, "bader_charges_e": {"Al193": 2.59, "F195": -0.74, "H197": 0.72, "Br198": -0.77}, "gap_eV": {"r²SCAN+rVV10": 5.38, "HSE06-D3(BJ)": 6.22}, "dipole_e_Å": 0.44}, {"state": "the surface after the step", "is": "a minimum", "lengths_Å": {"Br198–Al193": 2.22}, "bonded_neighbours_Å": {"Al193": "F181 1.83, F194 1.85, F196 1.85, F183 1.86, Br198 2.22", "Br198": "Al193 2.22"}, "bader_charges_e": {"Al193": 2.58, "Br198": -0.78}, "gap_eV": {"r²SCAN+rVV10": 4.99, "HSE06-D3(BJ)": 5.83}, "band_edges_from_the_vacuum_eV": {"r²SCAN+rVV10": {"highest_filled": -8.17, "lowest_empty": -3.17}, "HSE06-D3(BJ)": {"highest_filled": -8.75, "lowest_empty": -2.92}}, "dipole_e_Å": 0.28}, {"state": "the leaving gas", "is": "a molecule of HF", "lengths_Å": {"H197–F195": 0.92}, "stiff_vibrations_per_cm": [4093], "bonded_neighbours_Å": {"F195": "H197 0.92", "H197": "F195 0.92"}, "bader_charges_e": {"F195": -0.72, "H197": 0.72}, "homo_lumo_gap_eV": {"r²SCAN+rVV10": 9.74, "HSE06-D3(BJ)": 10.74}}]}, "structures": {"about": "Positions in Å of the reacting groups and the atoms that hold them, with the vacuum along +z. The minima and saddles are r²SCAN+rVV10's. The slab is periodic in its plane, so two bonded atoms may be printed a cell apart.", "the path's start": "Al44 0.65 7.31 14.72; F181 3.50 0.85 16.38; F183 1.04 3.39 16.56; Al193 2.30 2.09 16.97; F194 1.08 0.83 16.41; F195 2.33 2.06 18.60; F196 3.60 3.27 16.41; H197 -0.32 7.41 17.65; Br198 1.09 7.33 17.39", "the saddle": "Al44 0.60 7.31 14.61; F181 3.51 0.84 16.40; F183 1.03 3.32 16.59; Al193 2.31 2.07 17.11; F194 1.07 0.84 16.36; F195 2.09 1.02 18.57; F196 3.60 3.22 16.37; H197 2.33 1.91 19.27; Br198 2.74 3.54 19.22", "the path's end": "Al44 0.60 7.31 14.61; F181 3.52 0.86 16.36; F183 1.05 3.36 16.59; Al193 2.31 2.05 16.99; F194 1.08 0.82 16.39; F195 2.62 -1.33 17.91; F196 3.58 3.26 16.42; H197 2.49 -0.68 18.56; Br198 2.36 1.85 19.22"}, "notes_on_the_results": {"doubts": ["In the adsorbed complex, from which the barrier counts, the gas is bonded to Al44 and not to the reacting site. It binds there by 1.01 eV in r²SCAN+rVV10, so much of that value may be its release, and not the reaction's own barrier."]}, "run_times": ["search for a molecule's low forms with the learned potential OrbMol-v2, 2 runs (2 atoms): 9 to 16 s each on 8 vCPUs (AMD EPYC).", "search for the step's paths with the learned potential PET-MAD and D3(BJ) (198 atoms): 6,013 s on 16 vCPUs (AMD EPYC).", "r²SCAN+rVV10 relaxation, with the learned potential PET-MAD choosing the steps, 10 runs (196 to 198 atoms): 94 to 478 s each on 16 vCPUs (AMD EPYC, Intel Xeon).", "r²SCAN+rVV10 single point, with a search for lower electronic states, 13 runs (196 to 198 atoms): 73 to 325 s each on 16 vCPUs (AMD EPYC, Intel Xeon).", "r²SCAN+rVV10 relaxation of a molecule in the DFT code, with the learned potential PET-MAD choosing the steps, 3 runs (2 atoms): 12 to 15 s each on 8 vCPUs (AMD EPYC).", "r²SCAN+rVV10 single point of a molecule in the DFT code, with a search for lower electronic states, 5 runs (2 atoms): 13 to 36 s each on 8 vCPUs (AMD EPYC).", "r²SCAN+rVV10 search for saddles and their ends in the DFT code, with the learned potential PET-MAD choosing the steps (198 atoms): 1,407 s on 16 vCPUs (AMD EPYC).", "rev-vdW-DF2 single point of a molecule in the DFT code, with a search for lower electronic states, 4 runs (2 atoms): 14 to 19 s each on 8 vCPUs (AMD EPYC).", "RPBE single point of a molecule in the DFT code, with a search for lower electronic states, 4 runs (2 atoms): 8 to 9 s each on 8 vCPUs (AMD EPYC).", "HSE06-D3(BJ) single point of a molecule in the DFT code, with a search for lower electronic states, 4 runs (2 atoms): 13 to 21 s each on 8 vCPUs (AMD EPYC).", "ωB97M-V single point of a molecule in the DFT code, with a search for lower electronic states, 4 runs (2 atoms): 32 to 66 s each on 8 vCPUs (AMD EPYC).", "rev-vdW-DF2 single point, with a search for lower electronic states, 3 runs (196 atoms): 75 to 136 s each on 16 vCPUs (AMD EPYC, Intel Xeon).", "RPBE single point, with a search for lower electronic states, 3 runs (196 atoms): 58 to 93 s each on 16 vCPUs (AMD EPYC, Intel Xeon).", "HSE06-D3(BJ) single point, with a search for lower electronic states, 3 runs (196 atoms): 17 s each on one H200.", "ωB97M-V single point, with a search for lower electronic states, 3 runs (196 atoms): 37 to 52 s each on one H200.", "rev-vdW-DF2 single points on 4 structures in the DFT code, with a search for lower electronic states (198 atoms): 241 s on 16 vCPUs (AMD EPYC 9R45).", "RPBE single points on 4 structures in the DFT code, with a search for lower electronic states (198 atoms): 1,131 s on 16 vCPUs (Intel Xeon).", "HSE06-D3(BJ) single points on 4 structures in the DFT code, with a search for lower electronic states (198 atoms): 2,467 s on 16 vCPUs (Intel Xeon 6975P-C).", "ωB97M-V single points on 4 structures in the DFT code, with a search for lower electronic states (198 atoms): 9,495 s on 16 vCPUs (Intel Xeon).", "r²SCAN+rVV10 force constants by finite differences in the DFT code, 5 runs (196 to 198 atoms): 491 to 1,184 s each on 16 vCPUs (AMD EPYC, Intel Xeon).", "r²SCAN+rVV10 force constants by finite differences in the DFT code, 2 runs (2 atoms): 31 to 41 s each on 8 vCPUs (AMD EPYC).", "search for bound states with the learned potential PET-MAD and D3(BJ) (198 atoms): 443 s on 16 vCPUs (Intel Xeon).", "search for low forms with the learned potential PET-MAD and D3(BJ) (196 atoms): 2,177 s on 16 vCPUs (AMD EPYC).", "r²SCAN+rVV10 relaxation of a molecule in the DFT code, with the learned potential OrbMol-v2 choosing the steps, 2 runs (2 atoms): 12 to 13 s each on 16 vCPUs (AMD EPYC)."]}